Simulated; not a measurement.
{"formula": "Mg5Pt2Ga5", "space_group": "C2/m", "property": "relaxed structure and formation energy", "method": {"name": "r²SCAN", "program": "dft", "known_error": "On alloys and other crystals with few anions or none in our tests, it missed measured formation enthalpies by 0.05 eV per atom and volumes by 1.5% on average. Its competing phases and elements may have used any of our builds. Put on one zero, their energies agreed within 0.13 meV per atom in nine of ten, but about one magnetic run in fifty ended in another state."}, "notes": ["A learned potential took the relaxation's first steps, and DFT finished it. No distortion of lower symmetry was looked for, except any that an order of spins or orbitals brings, so the crystal may be unstable against one.", "The values with spin–orbit coupling rest on a further run, with no atom moved. All the others leave it out.", "The hull is built from a list of measured and predicted phases of these elements, in the same method. Most of those were relaxed by a learned potential and then loosely by DFT, which in a few left the potential's cell as it was.", "In our tests the cohesive energies of 22 transition metals missed by 0.4 eV per atom on average, and a compound carries its elements' errors in proportion.", "The states at the Fermi level are averaged over about 0.1 eV.", "A label such as Mg1 counts that element's sites, in the structure's order.", "The formation energy is relative to hcp Mg, fcc Pt and α-Ga.", "Our list of phases has no other structure of this formula, so none was compared."], "values": {"formation_energy_eV_per_atom": -0.452, "energy_above_hull_meV_per_atom": 63, "cohesive_energy_eV_per_atom": 3.29, "band_gap_eV": 0.0, "states_at_fermi_level_per_eV_per_atom": 0.27, "unenhanced_sommerfeld_coefficient_mJ_per_K2_per_mol_of_atoms": 0.64, "density_g_per_cm3": 6.59, "volume_Å3_per_atom": 18.06, "magnetic_order": "none", "formation_energy_with_spin_orbit_eV_per_atom": -0.442, "band_gap_with_spin_orbit_eV": 0.0, "states_at_fermi_level_with_spin_orbit_per_eV_per_atom": 0.27, "dimensions_of_bonding": 3, "is_polar": false, "nearest_neighbours_Å": {"Ga–Ga": 2.5, "Pt–Ga": 2.51, "Mg–Pt": 2.73}, "neighbours": {"Mg1": "4 Pt at 2.74 Å, 6 Ga (2 at 2.82 and 4 at 2.98 Å) and 2 Mg at 3.05 Å", "Mg2": "3 Pt (1 at 2.73 and 2 at 3.04 Å), 7 Ga at 2.86 to 3.23 Å and 5 Mg at 3.05 to 3.50 Å", "Mg3": "1 Pt at 2.81 Å, 7 Ga at 2.84 to 3.15 Å and 4 Mg (1 at 3.19, 2 at 3.32 and 1 at 3.43 Å)", "Pt": "4 Ga (2 at 2.51, 1 at 2.55 and 1 at 2.75 Å) and 6 Mg at 2.73 to 3.04 Å", "Ga1": "4 Ga (2 at 2.50 and 2 at 2.86 Å, the nearest two 180° apart) and 8 Mg (4 at 3.15 and 4 at 3.23 Å) [cuboctahedron]", "Ga2": "1 Ga at 2.50 Å, 2 Pt at 2.51 Å and 6 Mg (1 at 2.82, 3 at 2.86 and 2 at 2.95 Å)", "Ga3": "2 Pt at 2.55 and 2.75 Å, 7 Mg at 2.84 to 3.01 Å and 1 Ga at 2.86 Å"}, "shortest_distances_of_other_pairs_Å": {"Pt–Pt": 3.38}, "lowest_mixture_of_other_formulas": [{"formula": "Mg2PtGa", "space_group": "P6_3/mmc", "share_of_atoms": 0.619, "formation_energy_eV_per_atom": -0.709, "structure_is_from": "OQMD"}, {"formula": "Mg2Ga5", "space_group": "I4/mmm", "share_of_atoms": 0.333, "formation_energy_eV_per_atom": -0.137, "structure_is_from": "the Materials Project"}, {"formula": "MgPtGa2", "space_group": "Cmcm", "share_of_atoms": 0.048, "formation_energy_eV_per_atom": -0.637, "structure_is_from": "OQMD"}], "energy_above_that_mixture_meV_per_atom": 63}, "structure": {"cell": {"a": 14.131, "b": 4.324, "c": 9.496, "beta": 131.68}, "sites": [["Mg", "2a", 0, 0, 0], ["Mg", "4i", 0.1255, 0, 0.8344], ["Mg", "4i", 0.1717, 0, 0.5228], ["Pt", "4i", 0.3515, 0, 0.919], ["Ga", "2d", 0, 0.5, 0.5], ["Ga", "4i", 0.2656, 0, 0.2307], ["Ga", "4i", 0.4421, 0, 0.7371]], "relaxed_in": "r²SCAN", "before_relaxation": {"source": "a calculated one from the Alexandria database", "space_group": "C2/m", "cell": {"a": 14.216, "b": 4.38, "c": 9.527, "beta": 131.27}, "sites": [["Mg", "2a", 0, 0, 0], ["Mg", "4i", 0.1275, 0, 0.8378], ["Mg", "4i", 0.1722, 0, 0.5197], ["Pt", "4i", 0.3504, 0, 0.9178], ["Ga", "2d", 0, 0.5, 0.5], ["Ga", "4i", 0.2644, 0, 0.2344], ["Ga", "4i", 0.4441, 0, 0.7381]]}}, "notes_on_the_results": {"notes": ["No moments survive from a start with parallel spins."]}, "run_times": {"relaxation_and_ground_state": ["The learned potential PET-MAD, first guess at the structure, which DFT may not use (12 atoms): 12 s on 4 vCPUs (AMD EPYC).", "r²SCAN single point, 2 runs (12 atoms): 14 s (48 k-points, spin-polarised) and 16 s (160 k-points, light settings) on 4 vCPUs (AMD EPYC).", "r²SCAN single point, 2 runs (12 atoms): 9 s (160 k-points, spin-polarised, light settings) and 14 s (432 k-points) on 16 vCPUs (AMD EPYC).", "r²SCAN relaxation, 2 runs (12 atoms): 18 s (192 k-points, 6 steps) and 18 s (432 k-points, 5 steps) on 16 vCPUs (AMD EPYC).", "r²SCAN single point with band energies (12 atoms, 225 k-points, bands at 309 k-points): 14 s on 16 vCPUs (AMD EPYC).", "r²SCAN single point with density of states (12 atoms, 81 k-points, 648-point k-mesh for the density of states): 14 s on 16 vCPUs (AMD EPYC).", "r²SCAN+SOC single point with density of states (12 atoms, 81 k-points, 648-point k-mesh for the density of states): 42 s on 16 vCPUs (AMD EPYC).", "Together these used 37 vCPU-minutes."]}}